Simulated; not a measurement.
{"formula": "Zn2Si2SbAs3", "space_group": "C2", "property": "self-trapping of a carrier as a small polaron", "of": {"carrier": "electron"}, "method": {"name": "r²SCAN supercell at one k-point, searched from several distortions in PBEsol, with the carrier's self-interaction avoided by taking its energy from an orbital of the distorted, neutral cell and its forces from a run with a twentieth of it", "program": "VASP 6.6.1, with our DFT code for the permittivities", "known_error": "In 34 cases in oxides and halides, of which only three were free holes, it agreed with measurement on whether a carrier traps itself."}, "notes": ["A starting distortion around a single atom was calculated for Si and Zn, and for no other element.", "Only a few of the crystal's bonds and sites were distorted, so a trap elsewhere isn't ruled out.", "The values leave out spin–orbit coupling."], "caution": "The crystal's structure or ground state is in some doubt; see the notes after the results.", "structure": {"cell": {"a": 12.498, "b": 5.71, "c": 5.738, "beta": 116.67}, "sites": [["Zn", "4c", 0.1306, 0, 0.8673], ["Si", "4c", 0.1291, 0.5255, 0.3906], ["Sb", "2a", 0, 0.2702, 0], ["As", "2b", 0, 0.755, 0.5], ["As", "4c", 0.2499, 0.2658, 0.7359]], "relaxed_in": "r²SCAN", "starting_structure": "a calculated one, made by putting other elements into a structure from the Materials Project or the Crystallography Open Database and relaxing it with the learned potential PET-OMat"}, "values": {"trapping_energy_eV": 0.0}, "ground_state": {"method": "r²SCAN", "program": "our DFT code", "energy_above_hull_meV_per_atom": 32, "magnetic_order": "none"}, "notes_on_the_results": {"notes": ["The supercell has 48 atoms, and its images lie 10.6 Å apart. In that cell, at one mean-value k-point, away from Γ, VASP relaxed three starting distortions with PBEsol, in which none bound the electron, and then the likeliest of them with r²SCAN. In r²SCAN, at that k-point, the undistorted cell's lowest empty orbital is 38% on As, 29% on Zn, 26% on Si and 7% on Sb, counting only what lies within spheres about the atoms, which would miss much of it if it is s-like.", "No self-trapped electron was found. From the likeliest starting structure it spread too far to count as localised in both functionals, even when the forces that it exerts on the atoms were artificially increased. So the trapping energy is given as 0. A large polaron, wider than the cell, isn't ruled out.", "The remaining notes are on the crystal's structure and ground state.", "Without spin–orbit coupling, a narrow gap in r²SCAN of a compound of Sb, Te, Hg or Tl can be too wide as well as too narrow."]}, "run_times": {"this_property": ["Our DFT code, r²SCAN single point (8 atoms, 48 k-points): 6 s on 4 vCPUs (AMD EPYC 9R45).", "Our DFT code, r²SCAN DFPT Γ-point phonons, permittivity and Born charges with their ground state (8 atoms, 128 k-points, 432-point k-mesh for the density and further k-points of its own for the field's response): 4.8 min on 16 vCPUs (AMD EPYC)."]}}